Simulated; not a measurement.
{"formula": "SrLaSe2F", "space_group": "P4/nmm", "property": "effective masses", "method": {"name": "r²SCAN+rVV10 without spin–orbit coupling or phonons, as the bare bands' conductivity masses, averaged over each edge's carriers at 300 K", "program": "The DFT code and BoltzTraP2 26.3.1", "known_error": "In our tests against HSE06 with spin–orbit coupling, r²SCAN's mean masses were 8% off for the electrons of 12 semiconductors and 13% off for the holes of nine, which were mostly too light."}, "notes": ["A carrier's mass is the harmonic mean over directions.", "The distance to the next band is the least at one k-point, among the states within 0.1 eV of the edge.", "Spin–orbit coupling splits a degenerate valence top, and can make the holes' density-of-states mass lighter.", "Values are capped at 50 mₑ. A heavier mass is only rough, and the interpolation's noise can make it far too light.", "Coordinates of k are in the reciprocal axes of the conventional cell."], "caution": "Some of these results are doubtful; see the notes after them.", "structure": {"origin_choice": 2, "cell": {"a": 4.239, "c": 14.615}, "sites": [["Sr", "2c", 0.25, 0.25, 0.0904], ["La", "2c", 0.25, 0.25, 0.6293], ["Se", "2c", 0.25, 0.25, 0.4068], ["Se", "2c", 0.25, 0.25, 0.8158], ["F", "2a", 0.75, 0.25, 0]], "relaxed_in": "r²SCAN+rVV10", "starting_structure": "a calculated one from the Alexandria database"}, "values": {"electron_mass_mₑ": 0.44, "electron_masses_by_direction_mₑ": {"in the ab plane": 0.3, "along c": "over 50"}, "electron_density_of_states_mass_mₑ": 0.89, "effective_density_of_conduction_states_at_300_K_per_cm3": 2.1e+19, "conduction_bottom_at": "Γ", "distance_to_the_next_conduction_band_eV": 0.49, "hole_mass_mₑ": 1.5, "hole_masses_by_direction_mₑ": {"in the ab plane": 1.0, "along c": "over 50"}, "hole_density_of_states_mass_mₑ": 13, "effective_density_of_valence_states_at_300_K_per_cm3": 1.1e+21, "valence_top_at": "Z", "distance_to_the_next_valence_band_eV": 0.0}, "ground_state": {"method": "r²SCAN+rVV10", "program": "dft", "energy_above_hull_meV_per_atom": 133, "magnetic_order": "none"}, "notes_on_the_results": {"notes": ["The conduction band comes within 0.02 eV of its bottom at Z too.", "Electrons, whose edge lies at Γ: 0.30 mₑ in the ab plane and over 20000 along c, with a harmonic mean of 0.44. Their band comes within 0.02 eV of that edge at Z, where the gap counts as direct. Their density-of-states mass, with all bands and valleys, is 0.89 mₑ. At the edge's own wavevector, the next band lies 0.50 eV higher. Among the states within 0.1 eV of the edge, that vertical distance falls to about 0.49 eV.", "Holes, whose edge lies at Z: 1.01 mₑ in the ab plane and 250 along c, with a harmonic mean of 1.51. Their density-of-states mass, with all bands and valleys, is 12.7 mₑ. Two bands meet at the edge, to within 5 meV.", "With spin–orbit coupling the conduction bottom is at a point near k = (0, 0, 0.33), so the electrons' masses may differ from these.", "The remaining notes are on the crystal's structure and ground state.", "In r²SCAN+rVV10, a gap as narrow as this crystal's is often half the real one, or less."]}, "run_times": {"this_property": ["r²SCAN+rVV10 single point with band energies, 2 runs (10 atoms, 128 k-points): 13 s (bands at 1 k-point) and 21 s (bands at 30 k-points) on 4 vCPUs (AMD EPYC).", "r²SCAN+rVV10 single point with band energies, 5 runs (10 atoms, 128 k-points): from 10 s (bands at 102 k-points) to 18 s (bands at 320 k-points) on 16 vCPUs (AMD EPYC), summing to 72 s.", "BoltzTraP2, band interpolation and Boltzmann transport (10 atoms, 5 bands, 608 irreducible k-points): 10 s on 4 vCPUs (AMD EPYC).", "Together these used 22 vCPU-minutes."]}}